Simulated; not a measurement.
{"formula": "Ca3CoScO6", "space_group": "R-3c", "property": "spin–orbit splittings at the band edges", "method": {"name": "r²SCAN with spin–orbit coupling", "program": "dft", "known_error": "In our tests on 11 semiconductors with no atom heavier than tellurium, r²SCAN's split-off energies were typically 5% under the measured ones (in Carrier and Wei, arXiv:cond-mat/0403409), while its gaps are usually too narrow, and its spin splittings have had only one test against measurement (Sakano et al., arXiv:1205.3005)."}, "notes": ["The bands, and so the gap, were made self-consistent with spin–orbit coupling, with no atom moved.", "The crystal has an inversion, which with time reversal keeps every level twofold, so no band's spins are split.", "Coordinates of k are in the reciprocal axes of the conventional cell.", "The remaining notes are on the crystal's structure and ground state.", "In a compound of low-spin Fe, Co or Ni without moments, the gap in r²SCAN+U can be too wide as well as too narrow."], "structure": {"cell": {"a": 9.146, "c": 10.512}, "sites": [["Ca", "18e", 0.3682, 0, 0.25], ["Co", "6b", 0, 0, 0], ["Sc", "6a", 0, 0, 0.25], ["O", "36f", 0.0232, 0.178, 0.3881]], "relaxed_in": "r²SCAN+U (U = 2.3 eV on Co)", "starting_structure": "a calculated one from the Materials Project"}, "values": {"r²SCAN_gap_without_the_coupling_eV": 2.44, "r²SCAN_gap_with_the_coupling_eV": 2.44, "valence_top_at": "Γ", "conduction_bottom_at": "near k = (0.43, 0, 0.61)", "valence_spin_splitting_meV": 0, "valence_spin_splitting_coefficient_α_eV_Å": 0, "conduction_spin_splitting_meV": 0, "conduction_spin_splitting_coefficient_α_eV_Å": 0}, "ground_state": {"method": "r²SCAN+U", "program": "dft", "energy_above_hull_meV_per_atom": 0, "magnetic_order": "none"}, "notes_on_the_results": {"notes": ["Without the coupling, neither edge is a threefold level that lies clear of the other bands, so no split-off energy is given."]}, "run_times": {"this_property": ["r²SCAN single point, 2 runs (22 atoms): 6 s (54 k-points) and 10 s (175 k-points) on 4 vCPUs (AMD EPYC).", "r²SCAN single point with band energies (22 atoms, 54 k-points, bands at 36 k-points): 6 s on 16 vCPUs (AMD EPYC).", "r²SCAN single point with band energies, 2 runs (22 atoms, 54 k-points): 9 s (bands at 12 k-points) and 10 s (bands at 10 k-points) on 4 vCPUs (AMD EPYC).", "r²SCAN+SOC single point with band energies (22 atoms, 54 k-points, with a search for the band edges): 3.6 min on 16 vCPUs (AMD EPYC).", "Together these used 62 vCPU-minutes."]}}